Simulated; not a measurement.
{"material": "C2/m Sb₂AsS₂(20-1) on Pnma GeSe(100)", "family": "junctions of semiconductors and insulators", "design": {"substrate": "GeSe", "film": "Sb2AsS2", "fit": 1}, "method": "One abrupt interface between two stoichiometric slabs in vacuum, at 0 K, with the film strained to the substrate. Indices are on the axes of each space group's standard setting. Each crystal was relaxed beforehand in r²SCAN+rVV10 in VASP. The learned potential PET-MAD ranked its faces and endings, and with D3 chose the arrangement, and but for magnetic metals and some other magnets set the film's thinning and inner displacements and each slab's far face, which DFT holds as they are. r²SCAN+rVV10 in our DFT code (PAW, 480 eV, dipole correction) relaxed up to 6 Å on each side of the interface, and the same atoms of each slab alone, for up to three pairs of endings. The values are those of the pair with the highest work of separation less the cost of its two cuts, which is the potential's less what the bare slabs gain in DFT. Band edges are those of the unstrained bulk crystals in HSE06, plus any spin–orbit shift from r²SCAN in VASP, lined up by the atoms' potentials in each slab's middle, and followed to the interface along any field there.", "check_against_measurements": {"summary": "The valence offsets were compared with published measurements on 103 pairs, whatever face was measured, and the conduction offsets on 40, many of them derived from measured gaps. They were 0.91 and 0.93 eV off (root mean square). Half of the valence offsets were within 0.38 eV, but 19 missed by over 1 eV, and the worst by 3.9 eV. Sorted afterwards, those with a face that is said to be made neutral by a partly filled plane, or with a warning of a field, did no better than predicting no change, and those with a gap of over 6 eV were about 1.2 eV off. The work and the dipole are unchecked. About a fifth of the library was added after this comparison: most of its magnets, ordered alloys and semimetals, every crystal of over 24 atoms, and those with Pr, Nd or a noble gas.", "properties": {"valence offset": {"bar": "missed, with a mean error in a change of 0.92 eV, against a bar of 0.35 and 1.76 for predicting no change", "least_change_taken_as_resolved": "0.95 eV"}, "conduction offset": {"bar": "missed, with a mean error in a change of 0.70 eV, against a bar of 0.35 and 1.42 for predicting no change", "least_change_taken_as_resolved": "0.95 eV"}}}, "known_limit": "Our DFT code often warns that a k-mesh, which is shifted off Γ, lacks the crystal's symmetry. For 107 bulk crystals with that warning, the HSE06 gaps were within 0.1 eV of VASP's. Its effect on the slabs is untested.", "warnings": ["Nothing tests how far the two crystals would react in time, or whether this interface could be grown. Other faces, endings or oxygen contents can give very different values."], "caution": "Some of these results are doubtful; see the notes after them.", "substrate": {"formula": "GeSe", "space_group": "Pnma", "lattice_lengths_A": [10.904, 3.785, 4.571], "face": "(100)", "cells_in_the_ending": 1, "outer_planes_before_relaxing": "GeSe, GeSe at 2.6 Å", "on_the_relaxed_bare_face": "each element's outermost atom lies at a depth of 0.0 Å for Ge and 0.2 Å for Se", "hse06_gap_eV": 1.33, "r2scan_rvv10_gap_without_spin_orbit_coupling_eV": 1.04, "spin_orbit_coupling_included": true, "bare_ionisation_energy_eV": 4.96, "bare_electron_affinity_eV": 3.63}, "film": {"formula": "Sb2AsS2", "space_group": "C2/m", "lattice_lengths_A": [10.871, 3.943, 12.561], "face": "(20-1)", "cells_in_the_ending": 1, "outer_planes_before_relaxing": "Sb₂AsS, S at 0.5 Å, SbAsS₂ at 2.6 Å, Sb at 2.9 Å", "on_the_relaxed_bare_face": "each element's outermost atom lies at a depth of 0.0 Å for Sb, 0.2 Å for As and 0.2 Å for S", "note": "The lattice lengths are the unstrained crystal's, and the bare levels the strained film's.", "hse06_gap_eV": 0.61, "r2scan_rvv10_gap_without_spin_orbit_coupling_eV": 0.35, "spin_orbit_coupling_included": true, "bare_ionisation_energy_eV": 4.47, "bare_electron_affinity_eV": 3.86}, "fit": "2 cells of Sb₂AsS₂(20-1) on 5 of GeSe(100), with [010] along [010], in 86.5 Å² and 200 atoms; the film is strained by −0.1% and −4.0% in the plane and +1.2% along its normal", "values": {"valence_offset_eV": 0.48, "conduction_offset_eV": -0.25, "work_of_separation_J_per_m2": 0.46, "shortest_distance_across_A": 3.55, "interface_dipole_eV": -0.02, "alignment": "straddling (type I), with the lower conduction edge in Sb₂AsS₂ and the higher valence edge in Sb₂AsS₂"}, "standard_errors": {}, "definitions": {"valence_offset_eV": "The film's valence edge less the substrate's.", "conduction_offset_eV": "The film's conduction edge less the substrate's.", "work_of_separation_J_per_m2": "The energy to part the interface into two relaxed slabs, with the film still strained.", "shortest_distance_across_A": "The shortest distance between an atom of the substrate and one of the film.", "interface_dipole_eV": "How far joining raises the film's levels against the substrate's, from where a common vacuum level puts them."}, "search": ["the learned potential PET-MAD, with D3's dispersion, relaxed 32 placings, and has a work of separation of 0.45 J/m² for this one", "GeSe ends, before relaxing and in one cell of its face, in GeSe, GeSe at 2.6 Å", "Sb₂AsS₂ ends, before relaxing and in one cell of its face, in Sb₂AsS, S at 0.5 Å, SbAsS₂ at 2.6 Å, Sb at 2.9 Å"], "other_endings": [], "bonding": "shortest distance across 3.55 Å (S–Ge, the film's atom first); contacts within 1.17 times their covalent radii and 0.7 Å of both atoms' shortest: none", "structure": {"cell_A": [[3.785, 0.0, 0.0], [0.0, 22.856, 0.0], [0.0, 0.0, 67.2]], "symbols": "Ge Se Se Ge Ge Se Se Ge Ge Se Se Ge Ge Se Se Ge Ge Se Se Ge Ge Se Se Ge Ge Se Se Ge Ge Se Se Ge Ge Se Se Ge Ge Se Se Ge Ge Se Se Ge Ge Se Se Ge Ge Se Se Ge Ge Se Se Ge Ge Se Se Ge Ge Se Se Ge Ge Se Se Ge Ge Se Se Ge Ge Se Se Ge Ge Se Se Ge Ge Se Se Ge Ge Se Se Ge Ge Se Se Ge Ge Se Se Ge Ge Se Se Ge Sb S As Sb S S Sb As S Sb Sb S As Sb S S Sb As S Sb Sb S As Sb S S Sb As S Sb Sb S As Sb S S Sb As S Sb Sb S As Sb S S Sb As S Sb Sb S As Sb S S Sb As S Sb Sb S As Sb S S Sb As S Sb Sb S As Sb S S Sb As S Sb Sb S As Sb S S Sb As S Sb Sb S As Sb S S Sb As S Sb", "substrate_atoms": 100, "positions_from_the_learned_potential_A": [[2.83, 2.82, 7.41], [0.94, 4.54, 7.63], [2.84, 2.26, 9.89], [0.94, 0.55, 10.1], [2.84, 4.04, 12.93], [0.95, 2.34, 13.2], [2.84, 0.05, 15.43], [0.95, 1.75, 15.69], [2.84, 2.82, 18.38], [0.95, 4.52, 18.65], [2.84, 2.23, 20.88], [0.95, 0.53, 21.15], [2.84, 4.04, 23.84], [0.95, 2.34, 24.1], [2.84, 0.05, 26.33], [0.95, 1.75, 26.6], [2.87, 2.86, 29.36], [0.97, 4.55, 29.63], [2.86, 2.24, 31.86], [0.97, 0.5, 32.01], [2.83, 7.39, 7.41], [0.94, 9.11, 7.63], [2.84, 6.83, 9.89], [0.94, 5.12, 10.1], [2.84, 8.61, 12.93], [0.95, 6.91, 13.2], [2.84, 4.62, 15.43], [0.95, 6.33, 15.69], [2.84, 7.39, 18.38], [0.95, 9.09, 18.65], [2.84, 6.81, 20.88], [0.95, 5.1, 21.15], [2.84, 8.61, 23.84], [0.95, 6.91, 24.1], [2.84, 4.62, 26.33], [0.95, 6.33, 26.6], [2.87, 7.39, 29.45], [0.97, 9.1, 29.66], [2.86, 6.77, 31.96], [0.97, 5.03, 32.14], [2.83, 11.96, 7.41], [0.94, 13.68, 7.63], [2.84, 11.4, 9.89], [0.94, 9.69, 10.1], [2.84, 13.18, 12.93], [0.95, 11.48, 13.2], [2.84, 9.19, 15.43], [0.95, 10.9, 15.69], [2.84, 11.96, 18.38], [0.95, 13.66, 18.65], [2.84, 11.38, 20.88], [0.95, 9.67, 21.15], [2.84, 13.18, 23.84], [0.95, 11.48, 24.1], [2.84, 9.19, 26.33], [0.95, 10.9, 26.6], [2.87, 11.99, 29.41], [0.97, 13.71, 29.67], [2.87, 11.38, 31.9], [0.98, 9.68, 32.14], [2.83, 16.53, 7.41], [0.94, 18.25, 7.63], [2.84, 15.98, 9.89], [0.94, 14.27, 10.1], [2.84, 17.75, 12.93], [0.95, 16.05, 13.2], [2.84, 13.76, 15.43], [0.95, 15.47, 15.69], [2.84, 16.53, 18.38], [0.95, 18.23, 18.65], [2.84, 15.95, 20.88], [0.95, 14.24, 21.15], [2.84, 17.75, 23.84], [0.95, 16.05, 24.1], [2.84, 13.76, 26.33], [0.95, 15.47, 26.6], [2.87, 16.52, 29.48], [0.98, 18.24, 29.66], [2.87, 15.99, 31.99], [0.97, 14.28, 32.16], [2.83, 21.1, 7.41], [0.94, 22.82, 7.63], [2.84, 20.55, 9.89], [0.94, 18.84, 10.1], [2.84, 22.32, 12.93], [0.95, 20.62, 13.2], [2.84, 18.34, 15.43], [0.95, 20.04, 15.69], [2.84, 21.1, 18.38], [0.95, 22.8, 18.65], [2.84, 20.52, 20.88], [0.95, 18.82, 21.15], [2.84, 22.32, 23.84], [0.95, 20.62, 24.1], [2.84, 18.34, 26.33], [0.95, 20.04, 26.6], [2.86, 21.1, 29.35], [0.97, 22.82, 29.53], [2.87, 20.59, 31.87], [0.97, 18.89, 32.1], [2.88, 5.25, 59.79], [0.99, 8.1, 59.57], [0.99, 3.4, 59.59], [0.99, 21.54, 59.6], [2.88, 0.56, 59.33], [2.88, 5.92, 57.42], [0.99, 7.82, 57.15], [0.99, 3.09, 57.17], [0.99, 21.25, 57.16], [2.88, 1.23, 56.92], [0.99, 5.06, 54.38], [2.88, 7.93, 54.1], [2.88, 3.21, 54.11], [2.88, 21.38, 54.11], [0.99, 0.39, 53.82], [0.99, 5.73, 51.97], [2.88, 7.59, 51.67], [2.88, 2.91, 51.67], [2.88, 21.04, 51.67], [0.99, 1.06, 51.4], [2.89, 4.95, 48.88], [0.99, 7.82, 48.6], [0.99, 3.1, 48.61], [0.99, 21.27, 48.61], [2.88, 0.28, 48.32], [2.88, 5.62, 46.46], [0.99, 7.48, 46.16], [0.99, 2.8, 46.17], [0.99, 20.93, 46.17], [2.88, 0.95, 45.9], [0.99, 4.83, 43.38], [2.88, 7.7, 43.1], [2.88, 2.98, 43.11], [2.88, 21.16, 43.11], [0.99, 0.17, 42.82], [0.99, 5.51, 40.96], [2.88, 7.37, 40.66], [2.88, 2.69, 40.67], [2.88, 20.82, 40.67], [0.99, 0.84, 40.4], [2.88, 4.7, 37.84], [0.99, 7.51, 37.61], [0.98, 2.83, 37.63], [0.99, 20.91, 37.63], [2.88, 22.8, 37.42], [2.88, 5.34, 35.42], [0.99, 7.26, 35.16], [0.99, 2.52, 35.22], [0.99, 20.65, 35.19], [2.88, 0.64, 35.04], [0.99, 16.68, 59.79], [2.88, 19.53, 59.57], [2.88, 14.83, 59.59], [2.88, 10.11, 59.6], [0.99, 11.99, 59.33], [0.99, 17.35, 57.42], [2.88, 19.24, 57.15], [2.88, 14.51, 57.17], [2.88, 9.82, 57.16], [0.99, 12.65, 56.92], [2.89, 16.49, 54.38], [0.99, 19.36, 54.1], [0.99, 14.64, 54.11], [0.99, 9.95, 54.11], [2.88, 11.82, 53.82], [2.88, 17.16, 51.97], [0.99, 19.02, 51.67], [0.99, 14.34, 51.67], [0.99, 9.61, 51.67], [2.88, 12.49, 51.4], [0.99, 16.37, 48.88], [2.88, 19.24, 48.6], [2.88, 14.52, 48.61], [2.88, 9.84, 48.61], [0.99, 11.71, 48.32], [0.99, 17.05, 46.46], [2.88, 18.91, 46.16], [2.88, 14.23, 46.17], [2.88, 9.5, 46.17], [0.99, 12.38, 45.9], [2.89, 16.26, 43.38], [0.99, 19.13, 43.1], [0.99, 14.41, 43.11], [0.99, 9.73, 43.11], [2.88, 11.59, 42.82], [2.88, 16.94, 40.96], [0.99, 18.8, 40.66], [0.99, 14.11, 40.67], [0.99, 9.39, 40.67], [2.88, 12.26, 40.4], [0.99, 16.12, 37.85], [2.88, 18.9, 37.61], [2.88, 14.26, 37.64], [2.88, 9.53, 37.64], [0.99, 11.41, 37.41], [0.99, 16.74, 35.42], [2.89, 18.62, 35.15], [2.88, 13.94, 35.22], [2.88, 9.26, 35.2], [0.98, 12.08, 35.01]], "relaxed_positions_A": [[2.83, 2.82, 7.41], [0.94, 4.54, 7.63], [2.84, 2.26, 9.89], [0.94, 0.55, 10.1], [2.84, 4.04, 12.93], [0.95, 2.34, 13.2], [2.84, 0.05, 15.43], [0.95, 1.75, 15.69], [2.84, 2.82, 18.38], [0.95, 4.52, 18.65], [2.84, 2.23, 20.88], [0.95, 0.53, 21.15], [2.84, 4.04, 23.84], [0.95, 2.34, 24.1], [2.84, 0.05, 26.33], [0.95, 1.75, 26.6], [2.86, 2.85, 29.34], [0.97, 4.55, 29.61], [2.86, 2.23, 31.82], [0.97, 0.5, 32.0], [2.83, 7.39, 7.41], [0.94, 9.11, 7.63], [2.84, 6.83, 9.89], [0.94, 5.12, 10.1], [2.84, 8.61, 12.93], [0.95, 6.91, 13.2], [2.84, 4.62, 15.43], [0.95, 6.33, 15.69], [2.84, 7.39, 18.38], [0.95, 9.09, 18.65], [2.84, 6.81, 20.88], [0.95, 5.1, 21.15], [2.84, 8.61, 23.84], [0.95, 6.91, 24.1], [2.84, 4.62, 26.33], [0.95, 6.33, 26.6], [2.86, 7.39, 29.44], [0.97, 9.1, 29.65], [2.86, 6.77, 31.92], [0.97, 5.03, 32.12], [2.83, 11.96, 7.41], [0.94, 13.68, 7.63], [2.84, 11.4, 9.89], [0.94, 9.69, 10.1], [2.84, 13.18, 12.93], [0.95, 11.48, 13.2], [2.84, 9.19, 15.43], [0.95, 10.9, 15.69], [2.84, 11.96, 18.38], [0.95, 13.66, 18.65], [2.84, 11.38, 20.88], [0.95, 9.67, 21.15], [2.84, 13.18, 23.84], [0.95, 11.48, 24.1], [2.84, 9.19, 26.33], [0.95, 10.9, 26.6], [2.86, 12.0, 29.39], [0.97, 13.71, 29.66], [2.87, 11.4, 31.87], [0.97, 9.69, 32.14], [2.83, 16.53, 7.41], [0.94, 18.25, 7.63], [2.84, 15.98, 9.89], [0.94, 14.27, 10.1], [2.84, 17.75, 12.93], [0.95, 16.05, 13.2], [2.84, 13.76, 15.43], [0.95, 15.47, 15.69], [2.84, 16.53, 18.38], [0.95, 18.23, 18.65], [2.84, 15.95, 20.88], [0.95, 14.24, 21.15], [2.84, 17.75, 23.84], [0.95, 16.05, 24.1], [2.84, 13.76, 26.33], [0.95, 15.47, 26.6], [2.86, 16.52, 29.46], [0.97, 18.25, 29.64], [2.86, 16.01, 31.96], [0.97, 14.3, 32.16], [2.83, 21.1, 7.41], [0.94, 22.82, 7.63], [2.84, 20.55, 9.89], [0.94, 18.84, 10.1], [2.84, 22.32, 12.93], [0.95, 20.62, 13.2], [2.84, 18.34, 15.43], [0.95, 20.04, 15.69], [2.84, 21.1, 18.38], [0.95, 22.8, 18.65], [2.84, 20.52, 20.88], [0.95, 18.82, 21.15], [2.84, 22.32, 23.84], [0.95, 20.62, 24.1], [2.84, 18.34, 26.33], [0.95, 20.04, 26.6], [2.86, 21.1, 29.33], [0.97, 22.82, 29.52], [2.86, 20.61, 31.85], [0.97, 18.91, 32.09], [2.87, 5.25, 59.81], [0.98, 8.1, 59.59], [0.98, 3.39, 59.61], [0.98, 21.53, 59.63], [2.87, 0.55, 59.35], [2.88, 5.92, 57.44], [0.98, 7.81, 57.17], [0.98, 3.08, 57.2], [0.99, 21.25, 57.18], [2.87, 1.22, 56.95], [0.99, 5.05, 54.4], [2.88, 7.92, 54.12], [2.88, 3.2, 54.13], [2.88, 21.38, 54.13], [0.98, 0.38, 53.84], [0.99, 5.73, 51.99], [2.88, 7.59, 51.69], [2.88, 2.9, 51.7], [2.88, 21.03, 51.7], [0.99, 1.05, 51.43], [2.88, 4.94, 48.9], [0.98, 7.81, 48.62], [0.99, 3.09, 48.63], [0.99, 21.26, 48.63], [2.88, 0.27, 48.34], [2.88, 5.61, 46.49], [0.99, 7.47, 46.19], [0.99, 2.79, 46.2], [0.98, 20.92, 46.2], [2.88, 0.94, 45.93], [0.99, 4.83, 43.4], [2.88, 7.7, 43.12], [2.88, 2.98, 43.13], [2.88, 21.15, 43.13], [0.98, 0.16, 42.84], [0.99, 5.5, 40.99], [2.88, 7.36, 40.69], [2.88, 2.68, 40.69], [2.88, 20.81, 40.69], [0.99, 0.83, 40.43], [2.88, 4.66, 37.85], [0.99, 7.51, 37.59], [0.98, 2.81, 37.62], [0.99, 20.9, 37.63], [2.88, 22.8, 37.39], [2.88, 5.34, 35.44], [0.99, 7.24, 35.15], [0.98, 2.53, 35.19], [0.99, 20.63, 35.19], [2.88, 0.66, 35.02], [0.98, 16.67, 59.81], [2.87, 19.52, 59.59], [2.87, 14.82, 59.61], [2.87, 10.1, 59.63], [0.98, 11.98, 59.35], [0.99, 17.34, 57.44], [2.88, 19.24, 57.17], [2.87, 14.51, 57.2], [2.88, 9.82, 57.18], [0.98, 12.65, 56.95], [2.88, 16.48, 54.4], [0.98, 19.35, 54.12], [0.99, 14.63, 54.13], [0.99, 9.95, 54.13], [2.88, 11.81, 53.84], [2.88, 17.15, 51.99], [0.99, 19.01, 51.69], [0.99, 14.33, 51.7], [0.98, 9.61, 51.7], [2.88, 12.48, 51.43], [0.99, 16.37, 48.9], [2.88, 19.24, 48.62], [2.88, 14.52, 48.63], [2.88, 9.83, 48.63], [0.98, 11.7, 48.34], [0.99, 17.04, 46.49], [2.88, 18.9, 46.19], [2.88, 14.22, 46.2], [2.88, 9.49, 46.2], [0.99, 12.37, 45.93], [2.88, 16.25, 43.4], [0.98, 19.12, 43.12], [0.99, 14.41, 43.13], [0.99, 9.72, 43.13], [2.88, 11.59, 42.84], [2.88, 16.93, 40.99], [0.99, 18.79, 40.69], [0.99, 14.11, 40.69], [0.98, 9.38, 40.69], [2.88, 12.26, 40.43], [0.98, 16.08, 37.85], [2.88, 18.9, 37.58], [2.88, 14.23, 37.62], [2.88, 9.51, 37.65], [0.98, 11.4, 37.39], [0.99, 16.73, 35.43], [2.88, 18.61, 35.13], [2.88, 13.93, 35.2], [2.88, 9.24, 35.21], [0.98, 12.08, 35.01]], "largest_force_eV_per_A": 0.031}, "notes_on_the_results": {"warnings": ["The calculated cell of GeSe differs in shape from its measured one by over 5%, so the fit and the strains may not be the real crystal's."]}, "run_times": ["structure search with the learned potential PET-MAD and D3 (200 atoms): 279 s on 16 vCPUs (AMD EPYC).", "r²SCAN+rVV10 potentials and edges of a bulk crystal in our DFT code, 2 runs (8 to 10 atoms): 7 s each on 16 vCPUs (AMD EPYC).", "HSE06 band edges of a bulk crystal in our DFT code, 2 runs (8 to 10 atoms): 10 to 13 s each on 16 vCPUs (AMD EPYC).", "r²SCAN+rVV10 relaxation of a slab in our DFT code, 3 runs (100 to 200 atoms): 206 to 2,022 s each on 16 vCPUs (Intel Xeon).", "r²SCAN+rVV10 single point of a slab in our DFT code (200 atoms): 304 s on 60 vCPUs (Intel Xeon).", "r²SCAN+rVV10 single point of a slab in our DFT code, 2 runs (100 atoms): 224 to 305 s each on 16 vCPUs (Intel Xeon)."]}